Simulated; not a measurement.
{"property": "hyperfine couplings of a paramagnetic defect, as ESR and ENDOR would see them", "host": "polar orthorhombic HfO₂", "formula": "HfO2", "defect": "C on a site of O next to F on a site of O", "symbol": "C_O–F_O", "charge": 0, "spin_S": "1/2", "lies_on": "site 1 of O's 2 kinds (3 Hf at a mean 2.10 Å in the crystal) and site 2 of O's 2 kinds (4 Hf at a mean 2.18 Å in the crystal)", "method": "Every coupling is calculated by DFT, and not measured, in the plane-wave PAW program VASP 6.6.1 (a patched build), with the tensors as in Szász, Hornos, Marsman and Gali (Phys. Rev. B 88, 075202). Each is under its method's name: the screened hybrid HSE06; DD-PBE0, an unscreened hybrid with a share of 1/ε∞ = 0.212 of exact exchange (with ε∞ from r²SCAN in our DFT code); the meta-GGA r²SCAN; or the GGA PBEsol. With less exact exchange a trapped carrier tends to spread further. The cell has 144 sites, on r²SCAN's lattice from our DFT code, with the Γ point alone, a cutoff of 400 eV and the PAW files C, F, Hf_sv and O. The starting structure and the spin came from an earlier search over sites, shapes and spins, in r²SCAN and HSE06 in our DFT code. HSE06 relaxed it at that spin, aiming at forces under 0.05 eV/Å. Each method was then made self-consistent at that one structure and spin, from HSE06's orbitals. The contact term includes VASP's perturbative term for the core's polarisation at C, F and O, which VASP finds with a GGA's potential in every method. It leaves out the frozen core's polarisation at Hf. No quadrupole coupling is given for Hf, as the field gradient there depends too much on the PAW file or on spin–orbit coupling. The calculation is scalar-relativistic, with no spin–orbit coupling, and so has no g shift and no orbital term. It has no vibrations either. Nuclear spins, moments and abundances are from EasySpin's table, after Stone (IAEA INDC(NDS)-0658 and 0650).", "lab_check": "For nuclei other than transition-metal guests' own, the method passed its check against 73 measured couplings of 45 centres: HSE06's median error in a coupling's size was 7%, with 65 within 30%. DD-PBE0's was 7%, r²SCAN's 10% and PBEsol's 19%. HSE06's median error in 16 measured quadrupole couplings' sizes was 8%, and 58 of 71 centres had the point group of their source's model. Signs weren't checked, and many of the measured values were read from abstracts or from others' tables. Another 8 measured centres have no finished calculation.", "known_error": "In tests in HSE06 on a few centres, the largest coupling of the atom with the most spin changed by up to 7% in a cell twice as large (5 centres, in SiC, AlN, Si₃N₄ and HfO₂), by up to 3% with a higher cutoff and finer grids (9 centres), and by under 1% when relaxed further (10). In the first two of those tests, weaker couplings changed by up to 11% and 6%. All of those were at the Γ point. For five more centres in smaller cells of InGaZnO₄, In₂O₃ and ZnO, three of them at a mean-value point, the higher cutoff and finer grids changed none by over 4%. In narrower gaps the spin reaches further, and the errors are larger: for Se⁺ in Si, in PBEsol, 512 sites on a mesh changed the nearest Si's coupling by about 20%, and a weaker one by over a factor of two. Each PAW file was tested on a few small radicals or free ions, against all-electron X2C in PySCF in the same functional, with the coupling's operator by our own code. Each isotope below has VASP's error in a for the worst test with s-like spin, and for the worst with pure p or d spin, whose a comes from polarisation alone, where there was such a test. Those errors are percentages of the all-electron HSE06 value, and a positive one lies on the side away from zero. With p or d spin, much of r²SCAN's and PBEsol's difference from HSE06 in a is this error in the core's treatment, so b and the atoms' spins compare the functionals more fairly. The field gradients weren't tested in that way. Quadrupole couplings of B, Zn, Ga, Ge and In may be somewhat off. Searching 61 defects again, with three times the random moves, found a lower state at 7 of their 183 stable charges (4%).", "definitions": "Couplings are for H = S·A·I, with the state's whole spin S, and include the sign of the isotope's magnetic moment. The isotropic part a is the contact term. The axial part b is half of the dipolar principal value of largest size, so an axial tensor has a + 2b along its axis and a − b across it. At g = 2, 28.0 MHz splits a line by 1 mT. Vzz is the electric field gradient's principal value of largest size, and η is |Vxx − Vyy|/|Vzz|. In the methods other than HSE06, b and Vzz are from the principal values whose axes lie nearest to HSE06's. An atom's spin is the net spin, in electrons, of all the space that is nearer to it than to any other atom, so a vacancy's is shared among its neighbours. The parts by angular momentum are those within its PAW sphere, which misses much of a diffuse orbital and can take in some of a neighbour's. Places are in Å from the defect's middle. They and the axes are in the Cartesian frame of the primitive cell below. A small v is a vacancy.", "notes": ["In the search this charge was never the lowest, at any Fermi level in the gap, so it would be seen only out of equilibrium, as after light or irradiation.", "In the search for starts this host's cell held electrons even around isovalent Zr, so a weakly held electron may be partly the host's own."], "structure_in_HSE06": {"in_words": "One F lies on a 3-fold site of O, with 3 Hf at 2.19 to 2.29 Å, 5 O at 2.44 to 2.82 Å and 1 C at 2.79 Å. One C lies on a 4-fold site of O, with 4 Hf at 2.14 to 2.23 Å and 4 O at 2.53 to 2.75 Å. Those two atoms are 2.79 Å apart.", "atoms_as_element_x_y_z_spin": ["F 0.36 -1.31 0.32 0.00", "C -0.36 1.31 -0.32 0.68", "Hf -1.83 0.45 -1.62 0.00", "Hf 1.27 0.58 0.94 0.01", "Hf -1.47 2.81 0.89 0.05", "Hf 0.78 2.79 -1.54 0.05", "Hf -1.57 -2.28 0.97 0.00", "Hf 0.83 -2.28 -1.70 0.00", "O -0.45 -3.51 -0.36 0.00", "O -0.24 1.45 2.20 0.06", "O -0.25 1.44 -2.87 0.06", "O 2.88 -0.54 0.18 0.00", "O 0.26 3.88 0.20 0.00", "O 2.17 -3.20 -0.36 0.00", "O -0.94 -1.23 2.71 0.00", "O 2.32 1.91 -0.34 0.01", "O -3.10 1.79 -0.35 0.00", "O -2.37 -0.60 0.20 0.02", "O 1.69 -0.53 2.76 0.00", "O -0.92 -1.26 -2.30 0.00"]}, "spin_on_all_atoms_by_element": {"HSE06": {"C": 0.68, "F": 0.0, "Hf": 0.12, "O": 0.2}, "DD-PBE0": {"C": 0.68, "F": 0.0, "Hf": 0.12, "O": 0.2}, "r²SCAN": {"C": 0.67, "F": 0.0, "Hf": 0.12, "O": 0.21}, "PBEsol": {"C": 0.62, "F": 0.0, "Hf": 0.13, "O": 0.25}}, "isotopes": {"¹³C": {"I": "1/2", "γ/2π_MHz/T": 10.708, "natural_abundance_percent": 1.07, "tests_on_radicals": {"with s-like spin": {"all_electron_a_in_HSE06_MHz": 288, "VASP's_error_percent": {"HSE06": 1, "r²SCAN": 9, "PBEsol": 5}}, "with pure p spin": {"all_electron_a_in_HSE06_MHz": 83.2, "VASP's_error_percent": {"HSE06": 5, "r²SCAN": 40, "PBEsol": 19}}, "VASP's_error_in_b_in_HSE06_percent": 3}}, "¹⁹F": {"I": "1/2", "γ/2π_MHz/T": 40.078, "natural_abundance_percent": 100.0, "tests_on_radicals": {"with s-like spin": {"all_electron_a_in_HSE06_MHz": 999, "VASP's_error_percent": {"HSE06": -1, "r²SCAN": 7, "PBEsol": 0}}, "with pure p spin": {"all_electron_a_in_HSE06_MHz": 153, "VASP's_error_percent": {"HSE06": 32, "r²SCAN": 205, "PBEsol": 59}}, "VASP's_error_in_b_in_HSE06_percent": 1}}, "¹⁷⁷Hf": {"I": "7/2", "γ/2π_MHz/T": 1.728, "Q_barn": 3.37, "natural_abundance_percent": 18.6, "tests_on_radicals": {"with pure d spin": "none", "with s-like spin": {"all_electron_a_in_HSE06_MHz": 511, "VASP's_error_percent": {"HSE06": 10, "r²SCAN": 10, "PBEsol": 12}}, "VASP's_error_in_b_in_HSE06_percent": -7}}, "¹⁷O": {"I": "5/2", "γ/2π_MHz/T": -5.774, "Q_barn": -0.0256, "natural_abundance_percent": 0.038, "tests_on_radicals": {"with s-like spin": {"all_electron_a_in_HSE06_MHz": -275, "VASP's_error_percent": {"HSE06": 3, "r²SCAN": 15, "PBEsol": 6}}, "with pure p spin": {"all_electron_a_in_HSE06_MHz": -58.8, "VASP's_error_percent": {"HSE06": 5, "r²SCAN": 69, "PBEsol": 19}}, "VASP's_error_in_b_in_HSE06_percent": 2}}}, "about_the_shells": "No symmetry was imposed on the runs. The approximate point group has those of the crystal's operations that keep the nearby atoms within 0.07 Å (0.2 Å in a flexible network, if its bonds match), and the main spins and their couplings within 15%, in HSE06 or on a mesh if one was run. Spins and tensors are averaged over it, since the supercell and its k-point often have less symmetry than the defect. Where they split like nuclei by more than that, the group found is too low. A shell is the nuclei of one element that lie about as far from the defect's middle and whose principal values match within about 5% of the largest, by symmetry or by chance. Its values are their mean, and its place, neighbours and axis are those of one of them. Only the defect's own atoms, those with the most spin and the most strongly coupled are given, and none that lies nearly as close to the defect's image in the next cell. The values are for one frozen structure, whose spin can be gathered on fewer atoms than ESR finds. A real centre that hops or tunnels between like distortions shows their average, and one on another of the host's sites may differ.", "approximate_point_group": "C1", "shells": [{"nucleus": "¹³C", "count": 1, "role": "the defect's own and the one with the most spin in HSE06", "place_Å": "-0.36 1.31 -0.32", "neighbours": "4 Hf at 2.14 to 2.23 Å", "spin_on_each_atom": {"HSE06": 0.681, "DD-PBE0": 0.675, "r²SCAN": 0.67, "PBEsol": 0.621}, "spin_in_its_sphere_in_HSE06": {"s": 0.016, "p": 0.342}, "isotropic_a_MHz": {"HSE06": 31.5, "DD-PBE0": 30.0, "r²SCAN": 81.3, "PBEsol": 33.4}, "core's_part_of_a_in_HSE06_MHz": -68.5, "axial_b_MHz": {"HSE06": 59.0, "DD-PBE0": 58.7, "r²SCAN": 60.2, "PBEsol": 53.3}, "principal_values_in_HSE06_MHz": [149, -28.1, -26.9], "axis_of_b_in_HSE06": "-0.33 -0.13 0.94"}, {"nucleus": "¹⁹F", "count": 1, "role": "the defect's own", "place_Å": "0.36 -1.31 0.32", "from_the_nearest_atom_with_the_most_spin_Å": 2.79, "neighbours": "3 Hf at 2.19 to 2.29 Å and 1 O at 2.44 Å", "spin_on_each_atom": {"HSE06": 0.001, "DD-PBE0": 0.001, "r²SCAN": 0.0, "PBEsol": 0.001}, "isotropic_a_MHz": {"HSE06": -5.81, "DD-PBE0": -5.78, "r²SCAN": -6.78, "PBEsol": -6.16}, "core's_part_of_a_in_HSE06_MHz": -0.24, "axial_b_MHz": {"HSE06": 3.0, "DD-PBE0": 2.99, "r²SCAN": 3.15, "PBEsol": 2.73}, "principal_values_in_HSE06_MHz": [-9.88, -7.75, 0.19], "axis_of_b_in_HSE06": "-0.35 0.91 0.23"}, {"nucleus": "¹⁷⁷Hf", "count": 1, "place_Å": "0.78 2.79 -1.54", "from_the_nearest_atom_with_the_most_spin_Å": 2.23, "neighbours": "6 O at 2.07 to 2.30 Å and 1 C at 2.23 Å", "spin_on_each_atom": {"HSE06": 0.047, "DD-PBE0": 0.047, "r²SCAN": 0.046, "PBEsol": 0.041}, "spin_in_its_sphere_in_HSE06": {"s": 0.002, "p": 0.007, "d": 0.033}, "isotropic_a_MHz": {"HSE06": 89.6, "DD-PBE0": 87.5, "r²SCAN": 85.8, "PBEsol": 69.1}, "axial_b_MHz": {"HSE06": 13.2, "DD-PBE0": 13.1, "r²SCAN": 13.1, "PBEsol": 12.3}, "principal_values_in_HSE06_MHz": [116, 77.1, 75.7], "axis_of_b_in_HSE06": "0.50 0.71 -0.50"}, {"nucleus": "¹⁷⁷Hf", "count": 1, "place_Å": "-1.47 2.81 0.89", "from_the_nearest_atom_with_the_most_spin_Å": 2.23, "neighbours": "6 O at 2.04 to 2.29 Å and 1 C at 2.23 Å", "spin_on_each_atom": {"HSE06": 0.051, "DD-PBE0": 0.051, "r²SCAN": 0.05, "PBEsol": 0.052}, "spin_in_its_sphere_in_HSE06": {"s": 0.001, "p": 0.003, "d": 0.044}, "isotropic_a_MHz": {"HSE06": 50.7, "DD-PBE0": 49.8, "r²SCAN": 45.1, "PBEsol": 39.9}, "axial_b_MHz": {"HSE06": 6.64, "DD-PBE0": 6.64, "r²SCAN": 6.37, "PBEsol": 6.14}, "principal_values_in_HSE06_MHz": [64.0, 45.5, 42.7], "axis_of_b_in_HSE06": "-0.41 0.86 0.30"}, {"nucleus": "¹⁷O", "count": 1, "place_Å": "-0.24 1.45 2.20", "from_the_nearest_atom_with_the_most_spin_Å": 2.53, "neighbours": "4 Hf at 2.14 to 2.25 Å", "spin_on_each_atom": {"HSE06": 0.063, "DD-PBE0": 0.064, "r²SCAN": 0.065, "PBEsol": 0.073}, "spin_in_its_sphere_in_HSE06": {"s": 0.004, "p": 0.046}, "isotropic_a_MHz": {"HSE06": -29.3, "DD-PBE0": -28.6, "r²SCAN": -32.7, "PBEsol": -23.9}, "core's_part_of_a_in_HSE06_MHz": 7.59, "axial_b_MHz": {"HSE06": -9.76, "DD-PBE0": -9.88, "r²SCAN": -10.2, "PBEsol": -10.8}, "principal_values_in_HSE06_MHz": [-48.9, -19.6, -19.5], "axis_of_b_in_HSE06": "0.20 0.20 0.96", "quadrupole_coupling_eQVzz/h_MHz": {"HSE06": 1.04, "DD-PBE0": 1.05, "r²SCAN": 1.06, "PBEsol": 1.1}, "η_in_HSE06": 0.98}, {"nucleus": "¹⁷O", "count": 1, "place_Å": "-0.25 1.44 -2.87", "from_the_nearest_atom_with_the_most_spin_Å": 2.56, "neighbours": "4 Hf at 2.12 to 2.25 Å", "spin_on_each_atom": {"HSE06": 0.059, "DD-PBE0": 0.059, "r²SCAN": 0.06, "PBEsol": 0.067}, "spin_in_its_sphere_in_HSE06": {"s": 0.004, "p": 0.044}, "isotropic_a_MHz": {"HSE06": -29.4, "DD-PBE0": -28.7, "r²SCAN": -32.1, "PBEsol": -24.2}, "core's_part_of_a_in_HSE06_MHz": 7.13, "axial_b_MHz": {"HSE06": -9.14, "DD-PBE0": -9.24, "r²SCAN": -9.5, "PBEsol": -10.0}, "principal_values_in_HSE06_MHz": [-47.7, -20.4, -20.1], "axis_of_b_in_HSE06": "-0.04 -0.12 0.99", "quadrupole_coupling_eQVzz/h_MHz": {"HSE06": -1.12, "DD-PBE0": -1.12, "r²SCAN": -1.14, "PBEsol": -1.12}, "η_in_HSE06": 0.77}, {"nucleus": "¹⁷O", "count": 1, "place_Å": "1.69 4.50 -2.30", "from_the_nearest_atom_with_the_most_spin_Å": 4.27, "neighbours": "3 Hf at 2.07 to 2.12 Å", "spin_on_each_atom": {"HSE06": 0.017, "DD-PBE0": 0.018, "r²SCAN": 0.02, "PBEsol": 0.022}, "spin_in_its_sphere_in_HSE06": {"s": 0.001, "p": 0.015}, "isotropic_a_MHz": {"HSE06": -11.0, "DD-PBE0": -10.8, "r²SCAN": -11.8, "PBEsol": -9.47}, "core's_part_of_a_in_HSE06_MHz": 2.4, "axial_b_MHz": {"HSE06": -3.06, "DD-PBE0": -3.11, "r²SCAN": -3.45, "PBEsol": -3.6}, "principal_values_in_HSE06_MHz": [-17.2, -7.99, -7.96], "axis_of_b_in_HSE06": "0.36 0.90 -0.24", "quadrupole_coupling_eQVzz/h_MHz": {"HSE06": 1.85, "DD-PBE0": 1.82, "r²SCAN": 1.73, "PBEsol": 1.62}, "η_in_HSE06": 0.57}, {"nucleus": "¹⁷O", "count": 1, "place_Å": "-2.37 -0.60 0.20", "from_the_nearest_atom_with_the_most_spin_Å": 2.82, "neighbours": "3 Hf at 2.01 to 2.17 Å", "spin_on_each_atom": {"HSE06": 0.018, "DD-PBE0": 0.018, "r²SCAN": 0.019, "PBEsol": 0.023}, "spin_in_its_sphere_in_HSE06": {"s": 0.001, "p": 0.014}, "isotropic_a_MHz": {"HSE06": -7.86, "DD-PBE0": -7.7, "r²SCAN": -8.57, "PBEsol": -6.85}, "core's_part_of_a_in_HSE06_MHz": 2.28, "axial_b_MHz": {"HSE06": -3.03, "DD-PBE0": -3.09, "r²SCAN": -3.38, "PBEsol": -3.62}, "principal_values_in_HSE06_MHz": [-13.9, -4.89, -4.76], "axis_of_b_in_HSE06": "0.69 0.72 0.05", "quadrupole_coupling_eQVzz/h_MHz": {"HSE06": 1.83, "DD-PBE0": 1.78, "r²SCAN": 1.66, "PBEsol": 1.48}, "η_in_HSE06": 0.4}], "agreement_between_methods": {"about": "Each is against HSE06. The overlap is 1 − Σ|s − s′|/Σ(|s| + |s′|) over all atoms, and is 1 where their spins are the same. The counts and the mean are over the shells above that have a principal value of 5 MHz or more in HSE06, and the mean is of the changes' sizes, in the principal value whose axis lies nearest to that of HSE06's largest. DD-PBE0 has nearly HSE06's share of exact exchange in this host, so their agreement is little test.", "DD-PBE0": {"overlap_of_the_atoms'_spins": 0.99, "shells_with_the_same_sign_of_a": "8 of 8", "same_strongest_shell": true, "mean_change_in_the_largest_principal_value_percent": 1}, "r²SCAN": {"overlap_of_the_atoms'_spins": 0.98, "shells_with_the_same_sign_of_a": "8 of 8", "same_strongest_shell": true, "mean_change_in_the_largest_principal_value_percent": 12}, "PBEsol": {"overlap_of_the_atoms'_spins": 0.93, "shells_with_the_same_sign_of_a": "8 of 8", "same_strongest_shell": true, "mean_change_in_the_largest_principal_value_percent": 8}}, "host_crystal": {"space_group": "Pca2_1", "primitive_cell_Å": ["0.0000 5.0301 0.0000", "0.0000 0.0000 5.0588", "5.2461 0.0000 0.0000"], "supercell_matrix": [[-2, 1, -1], [1, -2, -1], [-1, -2, 1]], "nearest_image_Å": 12.4}, "run_times": ["a rough start in PBEsol or PBEsol+U, an HSE06 relaxation, and the couplings in HSE06 and then in the three other methods, in VASP (144 atoms): 4,841 s on 16 vCPUs (AMD EPYC)."]}